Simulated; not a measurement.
{"material": "amorphous La₀.₇Zr₀.₃O₁.₆₅ on 4H-SiC", "family": "amorphous insulators on GaN and silicon carbide", "design": {"channel": "4H-SiC", "host": "La", "guest": "Zr", "share": 0.3, "nitrogen": 0}, "what": "one periodic stack of partly crystallised La₀.₇Zr₀.₃O₁.₆₅ and 4H-SiC(0001), with two interfaces", "formula": "La24Zr10C120H24O68Si120", "method": "Quenched from the melt with the learned potential PET-MAD, and partly relaxed in r²SCAN with the channel's inner planes held. The barriers use this stack's line-up, HSE06 edges for the channel, and dielectric-dependent PBE0 edges for the vibrating glass. The channel is two mirrored halves, whose backs are capped with hydrogen and face each other across a gap.", "check_against_measurements": {"summary": "Barriers for holes were compared with 18 photoemission values from three groups, mostly of simple oxides on GaN. A change of insulator within one group's values was 0.63 eV off, against 1.03 eV for predicting no change, but among the metal oxides alone it was hardly better than predicting no change. Barriers for electrons failed the same check (1.6 eV off, no better than no change), and oxynitrides, the interface's own dipole and the other properties are unchecked.", "properties": {"barrier for holes": {"bar": "missed, with an error in a change of 0.63 eV, where 0.5 was allowed and predicting no change gives 1.03", "least_change_taken_as_resolved": "0.65 eV"}}, "failed": {"barrier for electrons": "an error in a change of 1.63 eV, against a bar of 0.50 and 1.60 for predicting no change"}}, "known_limit": "Against 12 measured cases on GaN and SiC, ten of this method's conduction edges were within about 0.8 eV, as often high as low. MgO's was about 3 eV too low, and that of an oxide of Al and Ti 1.5 eV too high. So a change in the barrier for electrons between insulators was no better than predicting none.", "caveats": ["By our own rule, a cell is partly crystallised if its cations' strongest Bragg peak is over half a perfect crystal's. Glassy ones have 0.15 to 0.4 of it, and some lie between.", "The hybrid's gaps of these glasses can miss those of real films by about 2 eV either way. Silica's is 9.9 eV against a measured 8.9 (Afanas'ev and Stesmans, 2000), and MgO's barriers on GaN are 2.3 eV for holes and 0.1 for electrons, against a measured 1.2 and 2.8 (Supardan and colleagues, 2019)."], "caution": "Some of these results are doubtful; see the notes after them.", "quench_ps": 13.8, "partly_crystallised": true, "strongest_bragg_peak_of_the_cations": 0.596, "barriers_ev": {"electrons": 0.592, "holes": 1.739}, "r2scan_gap_at_one_k_point_ev": 1.389, "largest_force_left_ev_angstrom": 0.42, "structure_from_learned_potential": {"lattice_angstrom": [[9.228, 5.328, 0.0], [-9.228, 5.328, 0.0], [0.0, 0.0, 45.709]], "sites_fractional": [["Si", 0.0021, 0.5057, 0.6013], ["Si", 0.1718, 0.8406, 0.6004], ["Si", 0.9948, 0.9941, 0.6013], ["Si", 0.1707, 0.342, 0.601], ["Si", 0.3301, 0.6673, 0.6001], ["Si", 0.3338, 0.1695, 0.6], ["Si", 0.5006, 0.5009, 0.5998], ["Si", 0.667, 0.834, 0.5914], ["Si", 0.5046, 0.006, 0.6003], ["Si", 0.6626, 0.331, 0.5987], ["Si", 0.8348, 0.6653, 0.6011], ["Si", 0.8356, 0.1718, 0.6016], ["C", 0.1672, 0.6709, 0.5862], ["C", 0.3374, 0.0045, 0.586], ["C", 0.1631, 0.1667, 0.5878], ["C", 0.3358, 0.5046, 0.5858], ["C", 0.499, 0.8347, 0.5867], ["C", 0.4978, 0.3348, 0.5853], ["C", 0.6693, 0.6676, 0.5858], ["C", 0.834, 0.003, 0.5863], ["C", 0.6696, 0.1673, 0.5856], ["C", 0.8332, 0.4999, 0.5864], ["C", 0.0008, 0.833, 0.5867], ["C", 0.0014, 0.3376, 0.5873], ["Si", 0.1661, 0.6669, 0.5448], ["Si", 0.3341, 0.0012, 0.5447], ["Si", 0.166, 0.1666, 0.5454], ["Si", 0.333, 0.5002, 0.5447], ["Si", 0.4989, 0.8335, 0.5439], ["Si", 0.4989, 0.3331, 0.5444], ["Si", 0.6673, 0.6661, 0.5438], ["Si", 0.8344, 0.0015, 0.544], ["Si", 0.6674, 0.167, 0.5446], ["Si", 0.8339, 0.5001, 0.545], ["Si", 0.0005, 0.8331, 0.545], ["Si", 0.0001, 0.3345, 0.5453], ["C", 0.1667, 0.5, 0.5308], ["C", 0.3333, 0.8333, 0.5308], ["C", 0.1667, 1.0, 0.5308], ["C", 0.3333, 0.3333, 0.5308], ["C", 0.5, 0.6667, 0.5308], ["C", 0.5, 0.1667, 0.5308], ["C", 0.6667, 0.5, 0.5308], ["C", 0.8333, 0.8333, 0.5308], ["C", 0.6667, 1.0, 0.5308], ["C", 0.8333, 0.3333, 0.5308], ["C", 0.0, 0.6667, 0.5308], ["C", 0.0, 0.1667, 0.5308], ["Si", 0.1667, 0.5, 0.4894], ["Si", 0.3333, 0.8333, 0.4894], ["Si", 0.1667, 1.0, 0.4894], ["Si", 0.3333, 0.3333, 0.4894], ["Si", 0.5, 0.6667, 0.4894], ["Si", 0.5, 0.1667, 0.4894], ["Si", 0.6667, 0.5, 0.4894], ["Si", 0.8333, 0.8333, 0.4894], ["Si", 0.6667, 1.0, 0.4894], ["Si", 0.8333, 0.3333, 0.4894], ["Si", 0.0, 0.6667, 0.4894], ["Si", 0.0, 0.1667, 0.4894], ["C", 0.1667, 0.6667, 0.4756], ["C", 0.3333, 0.0, 0.4756], ["C", 0.1667, 0.1667, 0.4756], ["C", 0.3333, 0.5, 0.4756], ["C", 0.5, 0.8333, 0.4756], ["C", 0.5, 0.3333, 0.4756], ["C", 0.6667, 0.6667, 0.4756], ["C", 0.8333, 0.0, 0.4756], ["C", 0.6667, 0.1667, 0.4756], ["C", 0.8333, 0.5, 0.4756], ["C", 0.0, 0.8333, 0.4756], ["C", 0.0, 0.3333, 0.4756], ["Si", 0.1667, 0.6667, 0.4343], ["Si", 0.3333, 0.0, 0.4343], ["Si", 0.1667, 0.1667, 0.4343], ["Si", 0.3333, 0.5, 0.4343], ["Si", 0.5, 0.8333, 0.4343], ["Si", 0.5, 0.3333, 0.4343], ["Si", 0.6667, 0.6667, 0.4343], ["Si", 0.8333, 0.0, 0.4343], ["Si", 0.6667, 0.1667, 0.4343], ["Si", 0.8333, 0.5, 0.4343], ["Si", 0.0, 0.8333, 0.4343], ["Si", 0.0, 0.3333, 0.4343], ["C", 1.0, 0.5, 0.4206], ["C", 0.1667, 0.8333, 0.4206], ["C", 0.0, 0.0, 0.4206], ["C", 0.1667, 0.3333, 0.4206], ["C", 0.3333, 0.6667, 0.4206], ["C", 0.3333, 0.1667, 0.4206], ["C", 0.5, 0.5, 0.4206], ["C", 0.6667, 0.8333, 0.4206], ["C", 0.5, 1.0, 0.4206], ["C", 0.6667, 0.3333, 0.4206], ["C", 0.8333, 0.6667, 0.4206], ["C", 0.8333, 0.1667, 0.4206], ["Si", 1.0, 0.5, 0.3792], ["Si", 0.1667, 0.8333, 0.3792], ["Si", 0.0, 0.0, 0.3792], ["Si", 0.1667, 0.3333, 0.3792], ["Si", 0.3333, 0.6667, 0.3792], ["Si", 0.3333, 0.1667, 0.3792], ["Si", 0.5, 0.5, 0.3792], ["Si", 0.6667, 0.8333, 0.3792], ["Si", 0.5, 1.0, 0.3792], ["Si", 0.6667, 0.3333, 0.3792], ["Si", 0.8333, 0.6667, 0.3792], ["Si", 0.8333, 0.1667, 0.3792], ["C", 0.1667, 0.6667, 0.3654], ["C", 0.3333, 0.0, 0.3654], ["C", 0.1667, 0.1667, 0.3654], ["C", 0.3333, 0.5, 0.3654], ["C", 0.5, 0.8333, 0.3654], ["C", 0.5, 0.3333, 0.3654], ["C", 0.6667, 0.6667, 0.3654], ["C", 0.8333, 0.0, 0.3654], ["C", 0.6667, 0.1667, 0.3654], ["C", 0.8333, 0.5, 0.3654], ["C", 0.0, 0.8333, 0.3654], ["C", 0.0, 0.3333, 0.3654], ["H", 0.1667, 0.6667, 0.342], ["H", 0.3333, 0.0, 0.342], ["H", 0.1667, 0.1667, 0.342], ["H", 0.3333, 0.5, 0.342], ["H", 0.5, 0.8333, 0.342], ["H", 0.5, 0.3333, 0.342], ["H", 0.6667, 0.6667, 0.342], ["H", 0.8333, 0.0, 0.342], ["H", 0.6667, 0.1667, 0.342], ["H", 0.8333, 0.5, 0.342], ["H", 0.0, 0.8333, 0.342], ["H", 0.0, 0.3333, 0.342], ["Si", 0.0044, 0.5077, 1.0], ["Si", 0.1609, 0.8357, 0.0003], ["Si", 0.9972, 0.0012, 0.9995], ["Si", 0.164, 0.3344, 0.9985], ["Si", 0.3325, 0.6696, 0.0007], ["Si", 0.329, 0.1662, 0.998], ["Si", 0.4988, 0.4963, 0.0005], ["Si", 0.6638, 0.832, 0.9993], ["Si", 0.4999, 0.0008, 0.9988], ["Si", 0.674, 0.3364, 0.9998], ["Si", 0.8323, 0.6684, 0.0023], ["Si", 0.8309, 0.1652, 0.9987], ["C", 0.1676, 0.6717, 0.0146], ["C", 0.3323, 0.0016, 0.0126], ["C", 0.1648, 0.168, 0.0131], ["C", 0.3317, 0.4998, 0.0134], ["C", 0.5003, 0.8352, 0.0139], ["C", 0.5005, 0.3302, 0.0131], ["C", 0.6632, 0.666, 0.0141], ["C", 0.8307, 0.9994, 0.0134], ["C", 0.6667, 0.1667, 0.0135], ["C", 0.8361, 0.5034, 0.0145], ["C", 0.9972, 0.8367, 0.0149], ["C", 0.998, 0.3346, 0.0127], ["Si", 0.1669, 0.6676, 0.0553], ["Si", 0.3335, 0.0006, 0.0543], ["Si", 0.1665, 0.167, 0.0545], ["Si", 0.3327, 0.4996, 0.0548], ["Si", 0.5003, 0.8339, 0.0549], ["Si", 0.4997, 0.332, 0.0546], ["Si", 0.6664, 0.6667, 0.0552], ["Si", 0.8328, 0.0, 0.0547], ["Si", 0.6666, 0.1664, 0.0547], ["Si", 0.8338, 0.5007, 0.0554], ["Si", 0.9992, 0.8337, 0.0555], ["Si", 0.9995, 0.3333, 0.0544], ["C", 0.1667, 0.5, 0.0687], ["C", 0.3333, 0.8333, 0.0687], ["C", 0.1667, 1.0, 0.0687], ["C", 0.3333, 0.3333, 0.0687], ["C", 0.5, 0.6667, 0.0687], ["C", 0.5, 0.1667, 0.0687], ["C", 0.6667, 0.5, 0.0687], ["C", 0.8333, 0.8333, 0.0687], ["C", 0.6667, 1.0, 0.0687], ["C", 0.8333, 0.3333, 0.0687], ["C", 0.0, 0.6667, 0.0687], ["C", 0.0, 0.1667, 0.0687], ["Si", 0.1667, 0.5, 0.1102], ["Si", 0.3333, 0.8333, 0.1102], ["Si", 0.1667, 1.0, 0.1102], ["Si", 0.3333, 0.3333, 0.1102], ["Si", 0.5, 0.6667, 0.1102], ["Si", 0.5, 0.1667, 0.1102], ["Si", 0.6667, 0.5, 0.1102], ["Si", 0.8333, 0.8333, 0.1102], ["Si", 0.6667, 1.0, 0.1102], ["Si", 0.8333, 0.3333, 0.1102], ["Si", 0.0, 0.6667, 0.1102], ["Si", 0.0, 0.1667, 0.1102], ["C", 0.1667, 0.6667, 0.124], ["C", 0.3333, 0.0, 0.124], ["C", 0.1667, 0.1667, 0.124], ["C", 0.3333, 0.5, 0.124], ["C", 0.5, 0.8333, 0.124], ["C", 0.5, 0.3333, 0.124], ["C", 0.6667, 0.6667, 0.124], ["C", 0.8333, 0.0, 0.124], ["C", 0.6667, 0.1667, 0.124], ["C", 0.8333, 0.5, 0.124], ["C", 0.0, 0.8333, 0.124], ["C", 0.0, 0.3333, 0.124], ["Si", 0.1667, 0.6667, 0.1653], ["Si", 0.3333, 0.0, 0.1653], ["Si", 0.1667, 0.1667, 0.1653], ["Si", 0.3333, 0.5, 0.1653], ["Si", 0.5, 0.8333, 0.1653], ["Si", 0.5, 0.3333, 0.1653], ["Si", 0.6667, 0.6667, 0.1653], ["Si", 0.8333, 0.0, 0.1653], ["Si", 0.6667, 0.1667, 0.1653], ["Si", 0.8333, 0.5, 0.1653], ["Si", 0.0, 0.8333, 0.1653], ["Si", 0.0, 0.3333, 0.1653], ["C", 1.0, 0.5, 0.1789], ["C", 0.1667, 0.8333, 0.1789], ["C", 0.0, 0.0, 0.1789], ["C", 0.1667, 0.3333, 0.1789], ["C", 0.3333, 0.6667, 0.1789], ["C", 0.3333, 0.1667, 0.1789], ["C", 0.5, 0.5, 0.1789], ["C", 0.6667, 0.8333, 0.1789], ["C", 0.5, 1.0, 0.1789], ["C", 0.6667, 0.3333, 0.1789], ["C", 0.8333, 0.6667, 0.1789], ["C", 0.8333, 0.1667, 0.1789], ["Si", 1.0, 0.5, 0.2203], ["Si", 0.1667, 0.8333, 0.2203], ["Si", 0.0, 0.0, 0.2203], ["Si", 0.1667, 0.3333, 0.2203], ["Si", 0.3333, 0.6667, 0.2203], ["Si", 0.3333, 0.1667, 0.2203], ["Si", 0.5, 0.5, 0.2203], ["Si", 0.6667, 0.8333, 0.2203], ["Si", 0.5, 1.0, 0.2203], ["Si", 0.6667, 0.3333, 0.2203], ["Si", 0.8333, 0.6667, 0.2203], ["Si", 0.8333, 0.1667, 0.2203], ["C", 0.1667, 0.6667, 0.2341], ["C", 0.3333, 0.0, 0.2341], ["C", 0.1667, 0.1667, 0.2341], ["C", 0.3333, 0.5, 0.2341], ["C", 0.5, 0.8333, 0.2341], ["C", 0.5, 0.3333, 0.2341], ["C", 0.6667, 0.6667, 0.2341], ["C", 0.8333, 0.0, 0.2341], ["C", 0.6667, 0.1667, 0.2341], ["C", 0.8333, 0.5, 0.2341], ["C", 0.0, 0.8333, 0.2341], ["C", 0.0, 0.3333, 0.2341], ["H", 0.1667, 0.6667, 0.2575], ["H", 0.3333, 0.0, 0.2575], ["H", 0.1667, 0.1667, 0.2575], ["H", 0.3333, 0.5, 0.2575], ["H", 0.5, 0.8333, 0.2575], ["H", 0.5, 0.3333, 0.2575], ["H", 0.6667, 0.6667, 0.2575], ["H", 0.8333, 0.0, 0.2575], ["H", 0.6667, 0.1667, 0.2575], ["H", 0.8333, 0.5, 0.2575], ["H", 0.0, 0.8333, 0.2575], ["H", 0.0, 0.3333, 0.2575], ["O", 0.2063, 0.5976, 0.7001], ["O", 0.1955, 0.5357, 0.908], ["La", 0.4211, 0.6028, 0.7939], ["La", 0.6868, 0.0375, 0.6756], ["O", 0.4724, 0.8555, 0.7913], ["La", 0.9757, 0.4267, 0.8023], ["O", 0.157, 0.3286, 0.9626], ["O", 0.8675, 0.7358, 0.8576], ["O", 0.8771, 0.3715, 0.7129], ["O", 0.9653, 0.4354, 0.8597], ["O", 0.4209, 0.589, 0.8542], ["O", 0.5579, 0.4904, 0.7832], ["O", 0.174, 0.177, 0.7582], ["O", 0.8381, 0.1655, 0.6372], ["Zr", 0.1695, 0.6966, 0.6649], ["O", 0.0182, 0.5256, 0.9648], ["O", 0.5108, 0.0066, 0.636], ["O", 0.9203, 0.2622, 0.763], ["O", 0.8246, 0.6562, 0.6364], ["O", 0.19, 0.3841, 0.8104], ["Zr", 0.7006, 0.9907, 0.8041], ["La", 0.5306, 0.3193, 0.9319], ["O", 0.9538, 0.6186, 0.9085], ["La", 0.2826, 0.9236, 0.7996], ["La", 0.1787, 0.3939, 0.8679], ["O", 0.3095, 0.3077, 0.9082], ["O", 0.5589, 0.2526, 0.7535], ["O", 0.3687, 0.1964, 0.8095], ["La", 0.6864, 0.2232, 0.8583], ["O", 0.6715, 0.546, 0.6983], ["La", 0.2947, 0.0938, 0.8707], ["O", 0.0823, 0.9524, 0.8062], ["O", 0.0034, 0.6935, 0.6874], ["O", 0.8224, 0.1534, 0.9628], ["O", 0.5126, 0.5117, 0.6347], ["La", 0.4935, 0.4127, 0.7298], ["La", 0.4058, 0.8105, 0.7319], ["O", 0.6867, 0.1872, 0.8015], ["O", 0.8269, 0.4828, 0.7723], ["O", 0.2353, 0.8914, 0.7486], ["Zr", 0.6575, 0.9898, 0.9338], ["O", 0.6979, 0.1659, 0.9085], ["La", 0.438, 0.8191, 0.8636], ["La", 0.1342, 0.3893, 0.7334], ["O", 0.147, 0.1671, 0.8507], ["O", 0.982, 0.0193, 0.7036], ["La", 0.9049, 0.9896, 0.8671], ["O", 0.33, 0.164, 0.6362], ["La", 0.4135, 0.5718, 0.6702], ["Zr", 0.7401, 0.2348, 0.7434], ["Zr", 0.0048, 0.6512, 0.8643], ["O", 0.9203, 0.0942, 0.8125], ["La", 0.1395, 0.1709, 0.6656], ["La", 0.9336, 0.367, 0.9276], ["La", 0.6132, 0.5393, 0.8632], ["O", 0.0816, 0.9874, 0.9056], ["Zr", 0.3991, 0.0668, 0.6673], ["O", 0.6473, 0.0276, 0.7318], ["La", 0.2084, 0.7472, 0.9299], ["O", 0.2056, 0.8047, 0.8757], ["O", 0.1373, 0.8375, 0.9655], ["O", 0.5089, 0.9994, 0.9632], ["O", 0.7649, 0.9079, 0.9086], ["O", 0.411, 0.5851, 0.7434], ["O", 0.1887, 0.8566, 0.6363], ["O", 0.7117, 0.4362, 0.831], ["O", 0.3596, 0.8752, 0.6853], ["O", 0.1551, 0.5729, 0.7655], ["La", 0.8607, 0.7739, 0.9324], ["O", 0.7002, 0.3479, 0.9647], ["O", 0.2884, 0.3612, 0.6999], ["O", 0.3181, 0.1702, 0.962], ["O", 0.9954, 0.0018, 0.9637], ["O", 0.1883, 0.3634, 0.6362], ["O", 0.9697, 0.9743, 0.6366], ["O", 0.6194, 0.803, 0.6821], ["O", 0.3307, 0.6726, 0.9654], ["O", 0.2588, 0.0744, 0.6972], ["O", 0.6826, 0.99, 0.8477], ["O", 0.6438, 0.3117, 0.6333], ["La", 0.8342, 0.7874, 0.6783], ["Zr", 0.1398, 0.1685, 0.804], ["O", 0.6341, 0.5724, 0.9118], ["O", 0.6856, 0.791, 0.8054], ["O", 0.3231, 0.6747, 0.6359], ["La", 0.7826, 0.4391, 0.6694], ["La", 0.8609, 0.7226, 0.7972], ["La", 0.4205, 0.5841, 0.9302], ["O", 0.0124, 0.5268, 0.6373], ["O", 0.9462, 0.8099, 0.748], ["O", 0.5317, 0.2917, 0.8794], ["O", 0.582, 0.188, 0.6885], ["La", 0.0044, 0.6279, 0.7362], ["O", 0.4391, 0.0234, 0.8462], ["O", 0.4687, 0.8339, 0.9124], ["O", 0.0606, 0.6803, 0.8192], ["Zr", 0.5821, 0.3237, 0.7955], ["Zr", 0.119, 0.001, 0.7329], ["Zr", 0.1327, 0.1657, 0.9324], ["O", 0.5027, 0.489, 0.9652], ["O", 0.0119, 0.212, 0.9038], ["O", 0.6621, 0.8268, 0.9634]]}, "structure_after_r2scan": {"lattice_angstrom": [[9.228, 5.328, 0.0], [-9.228, 5.328, 0.0], [0.0, 0.0, 45.709]], "sites_fractional": [["Si", 0.9975, 0.4987, 0.5997], ["Si", 0.1714, 0.8351, 0.6007], ["Si", 0.998, 0.9949, 0.6021], ["Si", 0.1677, 0.3376, 0.6001], ["Si", 0.3306, 0.6621, 0.5996], ["Si", 0.3351, 0.1644, 0.6005], ["Si", 0.4981, 0.4977, 0.6004], ["Si", 0.6673, 0.8319, 0.5919], ["Si", 0.5052, 0.0019, 0.6005], ["Si", 0.6637, 0.3283, 0.599], ["Si", 0.8343, 0.6645, 0.6017], ["Si", 0.836, 0.1697, 0.5994], ["C", 0.1663, 0.6664, 0.5861], ["C", 0.3369, 0.9998, 0.5862], ["C", 0.1655, 0.1648, 0.5878], ["C", 0.3348, 0.5003, 0.5853], ["C", 0.4991, 0.8315, 0.5863], ["C", 0.4983, 0.332, 0.586], ["C", 0.668, 0.665, 0.5862], ["C", 0.8352, 0.9999, 0.5862], ["C", 0.6682, 0.1645, 0.5852], ["C", 0.8313, 0.4988, 0.5861], ["C", 0.0015, 0.832, 0.5874], ["C", 0.0008, 0.3346, 0.5856], ["Si", 0.1661, 0.6662, 0.5449], ["Si", 0.3342, 0.0005, 0.5449], ["Si", 0.1664, 0.1659, 0.5456], ["Si", 0.333, 0.4995, 0.5446], ["Si", 0.4992, 0.8331, 0.5439], ["Si", 0.4988, 0.3326, 0.5449], ["Si", 0.6669, 0.6656, 0.5441], ["Si", 0.8344, 0.0005, 0.544], ["Si", 0.6668, 0.1666, 0.5445], ["Si", 0.8334, 0.5, 0.5449], ["Si", 0.0007, 0.8328, 0.5455], ["Si", 0.0001, 0.3341, 0.5446], ["C", 0.1667, 0.5, 0.5308], ["C", 0.3333, 0.8333, 0.5308], ["C", 0.1667, 1.0, 0.5308], ["C", 0.3333, 0.3333, 0.5308], ["C", 0.5, 0.6667, 0.5308], ["C", 0.5, 0.1667, 0.5308], ["C", 0.6667, 0.5, 0.5308], ["C", 0.8333, 0.8333, 0.5308], ["C", 0.6667, 1.0, 0.5308], ["C", 0.8333, 0.3333, 0.5308], ["C", 0.0, 0.6667, 0.5308], ["C", 0.0, 0.1667, 0.5308], ["Si", 0.1667, 0.5, 0.4894], ["Si", 0.3333, 0.8333, 0.4894], ["Si", 0.1667, 1.0, 0.4894], ["Si", 0.3333, 0.3333, 0.4894], ["Si", 0.5, 0.6667, 0.4894], ["Si", 0.5, 0.1667, 0.4894], ["Si", 0.6667, 0.5, 0.4894], ["Si", 0.8333, 0.8333, 0.4894], ["Si", 0.6667, 1.0, 0.4894], ["Si", 0.8333, 0.3333, 0.4894], ["Si", 0.0, 0.6667, 0.4894], ["Si", 0.0, 0.1667, 0.4894], ["C", 0.1667, 0.6667, 0.4756], ["C", 0.3333, 0.0, 0.4756], ["C", 0.1667, 0.1667, 0.4756], ["C", 0.3333, 0.5, 0.4756], ["C", 0.5, 0.8333, 0.4756], ["C", 0.5, 0.3333, 0.4756], ["C", 0.6667, 0.6667, 0.4756], ["C", 0.8333, 0.0, 0.4756], ["C", 0.6667, 0.1667, 0.4756], ["C", 0.8333, 0.5, 0.4756], ["C", 0.0, 0.8333, 0.4756], ["C", 0.0, 0.3333, 0.4756], ["Si", 0.1667, 0.6667, 0.4343], ["Si", 0.3333, 0.0, 0.4343], ["Si", 0.1667, 0.1667, 0.4343], ["Si", 0.3333, 0.5, 0.4343], ["Si", 0.5, 0.8333, 0.4343], ["Si", 0.5, 0.3333, 0.4343], ["Si", 0.6667, 0.6667, 0.4343], ["Si", 0.8333, 0.0, 0.4343], ["Si", 0.6667, 0.1667, 0.4343], ["Si", 0.8333, 0.5, 0.4343], ["Si", 0.0, 0.8333, 0.4343], ["Si", 0.0, 0.3333, 0.4343], ["C", 1.0, 0.5, 0.4206], ["C", 0.1667, 0.8333, 0.4206], ["C", 0.0, 0.0, 0.4206], ["C", 0.1667, 0.3333, 0.4206], ["C", 0.3333, 0.6667, 0.4206], ["C", 0.3333, 0.1667, 0.4206], ["C", 0.5, 0.5, 0.4206], ["C", 0.6667, 0.8333, 0.4206], ["C", 0.5, 1.0, 0.4206], ["C", 0.6667, 0.3333, 0.4206], ["C", 0.8333, 0.6667, 0.4206], ["C", 0.8333, 0.1667, 0.4206], ["Si", 1.0, 0.5, 0.3792], ["Si", 0.1667, 0.8333, 0.3792], ["Si", 0.0, 0.0, 0.3792], ["Si", 0.1667, 0.3333, 0.3792], ["Si", 0.3333, 0.6667, 0.3792], ["Si", 0.3333, 0.1667, 0.3792], ["Si", 0.5, 0.5, 0.3792], ["Si", 0.6667, 0.8333, 0.3792], ["Si", 0.5, 1.0, 0.3792], ["Si", 0.6667, 0.3333, 0.3792], ["Si", 0.8333, 0.6667, 0.3792], ["Si", 0.8333, 0.1667, 0.3792], ["C", 0.1667, 0.6667, 0.3654], ["C", 0.3333, 0.0, 0.3654], ["C", 0.1667, 0.1667, 0.3654], ["C", 0.3333, 0.5, 0.3654], ["C", 0.5, 0.8333, 0.3654], ["C", 0.5, 0.3333, 0.3654], ["C", 0.6667, 0.6667, 0.3654], ["C", 0.8333, 0.0, 0.3654], ["C", 0.6667, 0.1667, 0.3654], ["C", 0.8333, 0.5, 0.3654], ["C", 0.0, 0.8333, 0.3654], ["C", 0.0, 0.3333, 0.3654], ["H", 0.1667, 0.6667, 0.342], ["H", 0.3333, 0.0, 0.342], ["H", 0.1667, 0.1667, 0.342], ["H", 0.3333, 0.5, 0.342], ["H", 0.5, 0.8333, 0.342], ["H", 0.5, 0.3333, 0.342], ["H", 0.6667, 0.6667, 0.342], ["H", 0.8333, 0.0, 0.342], ["H", 0.6667, 0.1667, 0.342], ["H", 0.8333, 0.5, 0.342], ["H", 0.0, 0.8333, 0.342], ["H", 0.0, 0.3333, 0.342], ["Si", 0.0056, 0.5075, 0.9998], ["Si", 0.1625, 0.8338, 0.9994], ["Si", 0.9977, 0.0032, 0.9989], ["Si", 0.1629, 0.3335, 0.9982], ["Si", 0.3329, 0.6696, 0.9999], ["Si", 0.3297, 0.1666, 0.9976], ["Si", 0.4969, 0.495, 0.9999], ["Si", 0.6646, 0.8345, 0.9988], ["Si", 0.5002, 0.0009, 0.9983], ["Si", 0.6714, 0.3345, 0.9999], ["Si", 0.8321, 0.6664, 0.0089], ["Si", 0.8309, 0.1659, 0.9988], ["C", 0.1682, 0.6712, 0.0143], ["C", 0.3319, 0.001, 0.0119], ["C", 0.1653, 0.1678, 0.0128], ["C", 0.3315, 0.4996, 0.0128], ["C", 0.5004, 0.8348, 0.0135], ["C", 0.5, 0.3306, 0.0129], ["C", 0.6637, 0.6662, 0.0133], ["C", 0.8315, 0.9998, 0.0131], ["C", 0.6662, 0.1664, 0.0135], ["C", 0.8357, 0.5016, 0.0147], ["C", 0.9977, 0.8363, 0.0141], ["C", 0.998, 0.3347, 0.0127], ["Si", 0.1677, 0.6677, 0.055], ["Si", 0.3337, 0.0003, 0.054], ["Si", 0.1664, 0.1673, 0.0543], ["Si", 0.3321, 0.499, 0.0544], ["Si", 0.5003, 0.8343, 0.0546], ["Si", 0.4989, 0.3314, 0.0544], ["Si", 0.6654, 0.6668, 0.0558], ["Si", 0.8328, 0.0005, 0.0545], ["Si", 0.666, 0.1659, 0.0546], ["Si", 0.8339, 0.4994, 0.0561], ["Si", 0.0003, 0.8346, 0.056], ["Si", 0.9999, 0.3333, 0.0543], ["C", 0.1667, 0.5, 0.0687], ["C", 0.3333, 0.8333, 0.0687], ["C", 0.1667, 1.0, 0.0687], ["C", 0.3333, 0.3333, 0.0687], ["C", 0.5, 0.6667, 0.0687], ["C", 0.5, 0.1667, 0.0687], ["C", 0.6667, 0.5, 0.0687], ["C", 0.8333, 0.8333, 0.0687], ["C", 0.6667, 1.0, 0.0687], ["C", 0.8333, 0.3333, 0.0687], ["C", 0.0, 0.6667, 0.0687], ["C", 0.0, 0.1667, 0.0687], ["Si", 0.1667, 0.5, 0.1102], ["Si", 0.3333, 0.8333, 0.1102], ["Si", 0.1667, 1.0, 0.1102], ["Si", 0.3333, 0.3333, 0.1102], ["Si", 0.5, 0.6667, 0.1102], ["Si", 0.5, 0.1667, 0.1102], ["Si", 0.6667, 0.5, 0.1102], ["Si", 0.8333, 0.8333, 0.1102], ["Si", 0.6667, 1.0, 0.1102], ["Si", 0.8333, 0.3333, 0.1102], ["Si", 0.0, 0.6667, 0.1102], ["Si", 0.0, 0.1667, 0.1102], ["C", 0.1667, 0.6667, 0.124], ["C", 0.3333, 0.0, 0.124], ["C", 0.1667, 0.1667, 0.124], ["C", 0.3333, 0.5, 0.124], ["C", 0.5, 0.8333, 0.124], ["C", 0.5, 0.3333, 0.124], ["C", 0.6667, 0.6667, 0.124], ["C", 0.8333, 0.0, 0.124], ["C", 0.6667, 0.1667, 0.124], ["C", 0.8333, 0.5, 0.124], ["C", 0.0, 0.8333, 0.124], ["C", 0.0, 0.3333, 0.124], ["Si", 0.1667, 0.6667, 0.1653], ["Si", 0.3333, 0.0, 0.1653], ["Si", 0.1667, 0.1667, 0.1653], ["Si", 0.3333, 0.5, 0.1653], ["Si", 0.5, 0.8333, 0.1653], ["Si", 0.5, 0.3333, 0.1653], ["Si", 0.6667, 0.6667, 0.1653], ["Si", 0.8333, 0.0, 0.1653], ["Si", 0.6667, 0.1667, 0.1653], ["Si", 0.8333, 0.5, 0.1653], ["Si", 0.0, 0.8333, 0.1653], ["Si", 0.0, 0.3333, 0.1653], ["C", 1.0, 0.5, 0.1789], ["C", 0.1667, 0.8333, 0.1789], ["C", 0.0, 0.0, 0.1789], ["C", 0.1667, 0.3333, 0.1789], ["C", 0.3333, 0.6667, 0.1789], ["C", 0.3333, 0.1667, 0.1789], ["C", 0.5, 0.5, 0.1789], ["C", 0.6667, 0.8333, 0.1789], ["C", 0.5, 1.0, 0.1789], ["C", 0.6667, 0.3333, 0.1789], ["C", 0.8333, 0.6667, 0.1789], ["C", 0.8333, 0.1667, 0.1789], ["Si", 1.0, 0.5, 0.2203], ["Si", 0.1667, 0.8333, 0.2203], ["Si", 0.0, 0.0, 0.2203], ["Si", 0.1667, 0.3333, 0.2203], ["Si", 0.3333, 0.6667, 0.2203], ["Si", 0.3333, 0.1667, 0.2203], ["Si", 0.5, 0.5, 0.2203], ["Si", 0.6667, 0.8333, 0.2203], ["Si", 0.5, 1.0, 0.2203], ["Si", 0.6667, 0.3333, 0.2203], ["Si", 0.8333, 0.6667, 0.2203], ["Si", 0.8333, 0.1667, 0.2203], ["C", 0.1667, 0.6667, 0.2341], ["C", 0.3333, 0.0, 0.2341], ["C", 0.1667, 0.1667, 0.2341], ["C", 0.3333, 0.5, 0.2341], ["C", 0.5, 0.8333, 0.2341], ["C", 0.5, 0.3333, 0.2341], ["C", 0.6667, 0.6667, 0.2341], ["C", 0.8333, 0.0, 0.2341], ["C", 0.6667, 0.1667, 0.2341], ["C", 0.8333, 0.5, 0.2341], ["C", 0.0, 0.8333, 0.2341], ["C", 0.0, 0.3333, 0.2341], ["H", 0.1667, 0.6667, 0.2575], ["H", 0.3333, 0.0, 0.2575], ["H", 0.1667, 0.1667, 0.2575], ["H", 0.3333, 0.5, 0.2575], ["H", 0.5, 0.8333, 0.2575], ["H", 0.5, 0.3333, 0.2575], ["H", 0.6667, 0.6667, 0.2575], ["H", 0.8333, 0.0, 0.2575], ["H", 0.6667, 0.1667, 0.2575], ["H", 0.8333, 0.5, 0.2575], ["H", 0.0, 0.8333, 0.2575], ["H", 0.0, 0.3333, 0.2575], ["O", 0.18, 0.5545, 0.697], ["O", 0.2082, 0.5411, 0.9079], ["La", 0.4209, 0.612, 0.7917], ["La", 0.7269, 0.0784, 0.6751], ["O", 0.4659, 0.856, 0.8007], ["La", 0.9981, 0.4521, 0.8006], ["O", 0.1509, 0.3248, 0.9621], ["O", 0.8758, 0.7566, 0.8582], ["O", 0.8493, 0.3104, 0.7079], ["O", 0.9919, 0.4613, 0.8558], ["O", 0.436, 0.6002, 0.8537], ["O", 0.5672, 0.4964, 0.7856], ["O", 0.2217, 0.23, 0.7574], ["O", 0.8442, 0.1685, 0.6346], ["Zr", 0.1594, 0.6593, 0.6623], ["O", 0.0153, 0.5268, 0.9648], ["O", 0.5133, 0.9982, 0.6362], ["O", 0.942, 0.2801, 0.764], ["O", 0.8247, 0.6593, 0.6371], ["O", 0.1977, 0.3938, 0.8115], ["Zr", 0.7108, 0.0054, 0.799], ["La", 0.5419, 0.3315, 0.9312], ["O", 0.9712, 0.6357, 0.9055], ["La", 0.2754, 0.9194, 0.8006], ["La", 0.1935, 0.4023, 0.8673], ["O", 0.3181, 0.3067, 0.9069], ["O", 0.5673, 0.2669, 0.7552], ["O", 0.3604, 0.1887, 0.8106], ["La", 0.7072, 0.2389, 0.8578], ["O", 0.6716, 0.5657, 0.6959], ["La", 0.3128, 0.1105, 0.8702], ["O", 0.0863, 0.9726, 0.785], ["O", 0.9973, 0.6666, 0.6849], ["O", 0.8249, 0.1554, 0.9628], ["O", 0.5012, 0.5057, 0.6355], ["La", 0.5107, 0.4371, 0.7323], ["La", 0.4436, 0.8452, 0.733], ["O", 0.7046, 0.2118, 0.8005], ["O", 0.8592, 0.4993, 0.7633], ["O", 0.2563, 0.899, 0.7501], ["Zr", 0.6626, 0.9969, 0.9333], ["O", 0.7135, 0.1759, 0.9085], ["La", 0.4596, 0.8392, 0.8596], ["La", 0.1255, 0.3613, 0.7293], ["O", 0.1502, 0.1603, 0.8478], ["O", 0.0233, 0.0944, 0.71], ["La", 0.9094, 0.0023, 0.8656], ["O", 0.335, 0.15, 0.6367], ["La", 0.4532, 0.6059, 0.6731], ["Zr", 0.7545, 0.2528, 0.7477], ["Zr", 0.0124, 0.6673, 0.8613], ["O", 0.9284, 0.0957, 0.8102], ["La", 0.1701, 0.1897, 0.6658], ["La", 0.9496, 0.3661, 0.9288], ["La", 0.63, 0.5543, 0.8619], ["O", 0.0942, 0.9905, 0.9059], ["Zr", 0.3779, 0.0215, 0.6675], ["O", 0.6646, 0.032, 0.752], ["La", 0.2174, 0.7538, 0.9279], ["O", 0.2177, 0.8172, 0.8687], ["O", 0.1343, 0.8314, 0.9646], ["O", 0.5108, 0.0018, 0.9626], ["O", 0.7695, 0.9123, 0.908], ["O", 0.4591, 0.633, 0.7405], ["O", 0.1901, 0.8407, 0.6368], ["O", 0.7224, 0.446, 0.8295], ["O", 0.3373, 0.8314, 0.6864], ["O", 0.1914, 0.5876, 0.7661], ["La", 0.8782, 0.7868, 0.9291], ["O", 0.7018, 0.3519, 0.9651], ["O", 0.3258, 0.3796, 0.6989], ["O", 0.3223, 0.1747, 0.9615], ["O", 0.9981, 0.0018, 0.9631], ["O", 0.1736, 0.3543, 0.635], ["O", 0.9838, 0.9854, 0.6379], ["O", 0.6656, 0.8416, 0.6817], ["O", 0.3312, 0.6743, 0.9645], ["O", 0.2299, 0.0311, 0.6962], ["O", 0.6986, 0.0036, 0.8449], ["O", 0.6533, 0.3093, 0.6338], ["La", 0.8696, 0.8079, 0.6809], ["Zr", 0.146, 0.1823, 0.8019], ["O", 0.6487, 0.5813, 0.9117], ["O", 0.6975, 0.8092, 0.7954], ["O", 0.3268, 0.6641, 0.6354], ["La", 0.7761, 0.4462, 0.67], ["La", 0.8576, 0.7295, 0.7867], ["La", 0.4429, 0.6071, 0.9292], ["O", 0.9966, 0.5076, 0.6357], ["O", 0.9556, 0.8156, 0.736], ["O", 0.5519, 0.3106, 0.879], ["O", 0.5506, 0.1273, 0.6924], ["La", 0.0581, 0.6559, 0.7333], ["O", 0.4673, 0.055, 0.8469], ["O", 0.4754, 0.8459, 0.9109], ["O", 0.0497, 0.7046, 0.8143], ["Zr", 0.5714, 0.3165, 0.7978], ["Zr", 0.1323, 0.021, 0.7363], ["Zr", 0.1447, 0.1686, 0.9323], ["O", 0.5038, 0.4927, 0.9646], ["O", 0.0241, 0.2155, 0.9028], ["O", 0.6623, 0.8274, 0.9628]]}, "definitions": "The barrier for holes is the channel's valence edge less the insulator's, and that for electrons is the insulator's conduction edge less the channel's. By our own rule, the glass's valence edge passes over one filled level for every 20 anions, which in oxides usually puts it 0.2 to 0.7 eV under the highest, and with nitrogen can put it further. Its conduction edge passes over up to as many empty levels that are spread over fewer than ten atoms.", "notes_on_the_results": {"caveats": ["Half or more of this design's stacks partly crystallised, so its mean barriers aren't those of a wholly amorphous insulator."]}, "run_times": ["r²SCAN and HSE06 on the channel's crystal (8 atoms): 8 s on 16 vCPUs (Intel Xeon).", "melt, quench and vibrations of the glass with PET-MAD, 6 runs (98 atoms): 1,840 to 1,894 s each on 4 vCPUs (AMD EPYC).", "r²SCAN relaxation of the glass in the DFT code, 6 runs (98 atoms): 285 to 915 s each on 16 vCPUs (AMD EPYC, Intel Xeon).", "levels of the glass in the DFT code, once with HSE06 and twice with dielectric-dependent PBE0, 6 runs (98 atoms): 290 to 583 s each on 16 vCPUs (AMD EPYC).", "melt and quench of the insulator on the channel with PET-MAD, 10 runs (270 atoms): 706 to 1,372 s each on 16 vCPUs (AMD EPYC, Intel Xeon).", "r²SCAN relaxation of the stack in the DFT code, 10 runs (366 atoms): 257 to 674 s each on 16 vCPUs (Intel Xeon)."]}